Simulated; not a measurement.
{"formula": "TiSnO3", "space_group": "P2_1/m", "property": "point defect", "of": {"defect": "O vacancy", "site": ["O", "2e", 0.8059, 0.25, 0.3269]}, "method": {"name": "HSE06 supercell at one k-point, with the atoms held where r²SCAN+rVV10 left them after a search in PBEsol, and corrected for its size", "program": "VASP 6.6.1, with our DFT code for the band gap and the permittivities, and pydefect 0.10.1 for the correction", "known_error": "Seven anion vacancies' levels were 0.5 eV from measured ones on average."}, "notes": ["The remaining notes are on the crystal's structure and ground state.", "The gap in r²SCAN+rVV10 is typically 20 to 30% too narrow, by our tests."], "caution": "Some of these results are doubtful; see the notes after them.", "structure": {"cell": {"a": 6.151, "b": 3.658, "c": 6.702, "beta": 111.4}, "sites": [["Ti", "2e", 0.0178, 0.25, 0.1936], ["Sn", "2e", 0.4196, 0.25, 0.7225], ["O", "2e", 0.0532, 0.25, 0.902], ["O", "2e", 0.3091, 0.25, 0.3865], ["O", "2e", 0.8059, 0.25, 0.3269]], "relaxed_in": "r²SCAN+rVV10", "starting_structure": "a calculated one from the Alexandria database"}, "values": {"host_band_gap_eV": 3.09, "stable_charges": [2, 1, 0, -1], "transition_levels": [{"charges": "+2/+1", "above_valence_band_eV": 1.44, "below_conduction_band_eV": 1.64}, {"charges": "+1/0", "above_valence_band_eV": 2.03, "below_conduction_band_eV": 1.05}, {"charges": "0/-1", "above_valence_band_eV": 2.15, "below_conduction_band_eV": 0.93}]}, "ground_state": {"method": "r²SCAN+rVV10", "program": "our DFT code", "energy_above_hull_meV_per_atom": 68, "magnetic_order": "none"}, "notes_on_the_results": {"notes": ["Charges from +2 to −2 were calculated, in a supercell of 60 atoms whose images lie 9.6 Å apart. There, at one mean-value k-point, away from Γ, VASP relaxed eleven defect structures with PBEsol, and then, with r²SCAN+rVV10, the best at each charge that the defect held. A relaxation stops, often at its first step in the second functional, once it is predicted to gain under 4 meV more in the first or 8 meV in the second, and that gain is counted. One that runs out of steps may have up to 50 meV left. The size correction (after Kumagai and Oba) uses a static permittivity of 11 to 38 by axis. Of three sites it is on the one that is lowest at a charge of +2, by 0.78 and 0.86 eV in PBEsol. Its other charges were started only there, and on another site its levels may differ.", "VASP then ran HSE06 on five of the defect's structures and on the perfect cell, with the atoms held. Those are the states that were stable in r²SCAN or might become so, and the hybrid hasn't tested any other charge. The valence-band top is the perfect cell's highest level, moved by r²SCAN's step from its k-point to the true top, and the gap of 3.1 eV is HSE06's by our DFT code. These values leave out spin–orbit coupling, which hardly changes the ground state's gap.", "As the Fermi level rises through the gap, the defect's charge goes from +2 to +1, then 0, then −1. (+2/+1) lies 1.44 eV above the valence-band top and 1.64 eV below the conduction-band bottom. (+1/0) lies 2.03 eV above the valence-band top and 1.05 eV below the conduction-band bottom. (0/−1) lies 2.15 eV above the valence-band top and 0.93 eV below the conduction-band bottom.", "Counting from the valence-band top, the study from r²SCAN+rVV10's energies, in the same gap, has (+2/+1) at 1.42 eV; (+1/0) at 1.83 eV; (0/−1) at 2.16 eV; (−1/−2) at 2.83 eV.", "At a charge of +2, its nearest Ti (at first 1.83 Å away) moves about 0.25 Å outwards. At a charge of +1, with one unpaired electron and 82% of the atoms' spin on one Ti, its nearest Ti (at first 1.83 Å away) moves about 0.15 Å outwards. At a charge of 0, its nearest Ti (at first 1.83 Å away) moves about 0.1 Å outwards. At a charge of −1, with one unpaired electron and 86% of the atoms' spin on one Ti, its nearest Ti (at first 1.83 Å away) moves about 0.1 Å inwards.", "At a charge of +1, HSE06 leaves a force of 0.8 eV/Å, net of any in the perfect cell, on an atom, so that state might gain up to some tenths of an eV by relaxing.", "The charge 0 is stable by only 0.06 eV, which is within this method's error, so it may not be stable at all. In such a compound of Ti, HSE06's gap may be too wide as well as too narrow, and the levels' depths err with it.", "The remaining notes are on the crystal's structure and ground state.", "Another structure of this formula, one from the Materials Project in space group R-3, lies 41 meV per atom below the crystal."]}, "run_times": {"this_property": ["Our DFT code, r²SCAN single point, 2 runs (10 atoms): 5 s (80 k-points) and 7 s (270 k-points) on 4 vCPUs (AMD EPYC).", "Our DFT code, r²SCAN single point with band energies, 2 runs (10 atoms, 80 k-points): 5 s (bands at 19 k-points) and 9 s (bands at 138 k-points) on 4 vCPUs (AMD EPYC).", "Our DFT code, HSE06 single point with band energies (10 atoms, 80 k-points, bands at 5 k-points): 61 s on 16 vCPUs (AMD EPYC).", "Our DFT code, r²SCAN single point with band energies (10 atoms, 128 k-points, bands at 4 k-points): 8 s on 4 vCPUs (AMD EPYC).", "Our DFT code, r²SCAN DFPT Γ-point phonons, permittivity and Born charges with their ground state (10 atoms, 96 k-points, further k-points of its own for the field's response): 33 s on 16 vCPUs (Intel Xeon).", "pydefect, finite-size charge corrections, 18 runs: 2 to 3 s each on 4 vCPUs (AMD EPYC), summing to 37 s.", "Its runs, timed or not, include those on the perfect crystal, and the semilocal search for the defect's structures."]}}